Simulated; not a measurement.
{"formula": "BeSe", "space_group": "F-43m", "property": "Seebeck coefficient against doping and temperature", "of": {"carriers": "holes"}, "method": {"name": "Boltzmann equation at a constant relaxation time, on HSE06's bands with spin–orbit coupling, as our own script fitted them to its levels and r²SCAN's", "program": "The DFT code and BoltzTraP2 26.3.1", "known_error": "In our only tests with gaps over 1 eV in r²SCAN, on three oxides and TiCoSb, whose gaps reach 2.2 eV, it fell short of all 14 measured coefficients, typically by a third."}, "notes": ["BoltzTraP2 interpolated the bands from 141 k-points that symmetry leaves distinct, and misses further points near the edges by about 1 meV.", "Each mass is that of one parabolic band with as many holes and the same conductivity or Seebeck coefficient.", "While one sign of carrier conducts, the coefficient depends on how the relaxation time changes with energy, and not on its length. The second set of values has scattering in proportion to the density of states, which in doped crystals missed measurements by more, nearly always falling short, and sometimes had the wrong sign.", "Doping only moves the Fermi level in the static crystal's bands, which is crude at 10²¹ per cm³. Phonon drag and polarons are left out, and whether the crystal can be so doped or so heated isn't calculated.", "The remaining notes are on the crystal's structure and ground state.", "The gap in r²SCAN is typically 20 to 30% too narrow, by our tests."], "caution": "Some of these results are doubtful; see the notes after them.", "structure": {"cell": {"a": 5.163}, "sites": [["Be", "4a", 0, 0, 0], ["Se", "4c", 0.25, 0.25, 0.25]], "relaxed_in": "r²SCAN", "starting_structure": "a calculated one from the Materials Project"}, "values": {"net_doping_per_cm3": [1e+18, 1e+19, 1e+20, 1e+21], "seebeck_coefficient_microvolt_per_K": {"300 K": [483, 288, 121, 40], "600 K": [586, 389, 204, 79], "900 K": [652, 454, 264, 115]}, "seebeck_coefficient_with_scattering_by_density_of_states_microvolt_per_K": {"300 K": [424, 232, 75, 17], "600 K": [519, 322, 142, 37], "900 K": [578, 380, 192, 59]}, "conductivity_over_relaxation_time_1e18_per_ohm_m_s": {"300 K": [0.051, 0.51, 4.8, 39], "600 K": [0.047, 0.47, 4.5, 39], "900 K": [0.044, 0.44, 4.3, 38]}, "fermi_level_below_the_valence_band_top_eV": {"300 K": [-0.08, -0.02, 0.07, 0.31], "600 K": [-0.22, -0.1, 0.04, 0.3], "900 K": [-0.38, -0.2, -0.01, 0.28]}, "conductivity_mass_in_electron_masses": {"300 K": [0.55, 0.56, 0.59, 0.72], "600 K": [0.6, 0.6, 0.62, 0.73], "900 K": [0.64, 0.65, 0.66, 0.73]}, "seebeck_mass_in_electron_masses": {"300 K": [0.92, 0.93, 0.98, 1.3], "600 K": [1.0, 1.0, 1.1, 1.4], "900 K": [1.1, 1.1, 1.2, 1.4]}, "highest_power_factor_over_relaxation_time_1e10_W_per_m_K2_s": {"300 K": 7.0, "600 K": 24, "900 K": 51}, "doping_at_that_power_factor_per_cm3": {"300 K": 1e+20, "600 K": 1e+21, "900 K": 1e+21}, "seebeck_coefficient_at_that_power_factor_microvolt_per_K": {"300 K": 119, "600 K": 79, "900 K": 115}, "with_a_coefficient_of_at_least_100_microvolt_per_K": {"highest_power_factor_over_relaxation_time_1e10_W_per_m_K2_s": {"600 K": 24}, "doping_at_that_power_factor_per_cm3": {"600 K": 6e+20}, "seebeck_coefficient_at_that_power_factor_microvolt_per_K": {"600 K": 102}}, "gap_of_these_bands_eV": 3.34}, "ground_state": {"method": "r²SCAN", "program": "dft", "energy_above_hull_meV_per_atom": 0, "magnetic_order": "none"}, "notes_on_the_results": {"notes": ["The bands are r²SCAN's, corrected by a fit to HSE06's own levels at 58 k-points. Near the edges the fit misses a point that is left out of it by about 1 meV, on average.", "The bands have a gap of 3.34 eV, against a gap of 2.98 eV in r²SCAN with spin–orbit coupling.", "Within 0.3 eV of their top, the valence bands have maxima at Γ (one valley, shared by 2 bands).", "The highest power factor is sought among the dopings of 10¹⁷ to 10²¹ per cm³ that give the coefficient the carriers' own sign, and leave the Fermi level within 0.5 eV of the gap. At 600 and 900 K it is still rising at one of those limits. At 600 K its coefficient is under 100 μV/K in size, so the carriers' own conduction of heat would leave a poor thermoelectric."]}, "run_times": {"this_property": ["r²SCAN+SOC single point with band energies, 4 runs (2 atoms, 7×7×7 k-mesh): from 5 s (bands at 10 k-points) to 9 s (bands at 79 k-points) on 4 vCPUs, summing to 27 s.", "Gaussian-process model of a hybrid's correction to the bands, 3 runs: 1 s each on 4 vCPUs (Intel Xeon), summing to 3 s.", "HSE06+SOC single point with band energies, 2 runs (2 atoms, 5×5×5 k-mesh, light settings): 32 s (bands at 20 k-points) and 55 s (bands at 28 k-points) on 16 vCPUs.", "BoltzTraP2, band interpolation and Boltzmann transport (2 atoms, 8 bands, 141 irreducible k-points): 14 s on 4 vCPUs (Intel Xeon).", "BoltzTraP2, band interpolation and search for valleys (2 atoms, 8 bands, 141 irreducible k-points): 7 s on 4 vCPUs (Intel Xeon).", "Together these used 27 vCPU-minutes."]}}